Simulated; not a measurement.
{"formula": "Sc4SnBiN2", "space_group": "P-6m2", "property": "plasma frequency and Fermi velocity", "method": {"name": "r²SCAN", "program": "The DFT code and BoltzTraP2 26.3.1", "known_error": "In our tests on 28 metals, its plasma frequencies missed the measured ones by 13% in the median and were mostly too high, most of all in the magnets Fe and FeSn, at 1.7 and 2.6 times the measured."}, "notes": ["BoltzTraP2 interpolated the bands from 300 irreducible k-points. The sums over the Fermi surface are at 300 K, without spin–orbit coupling. The plasma frequency is Drude's, unscreened. All electrons are taken to have one mean free path λ, which isn't calculated. Correlations that make electrons heavier are left out."], "values": {"plasma_frequency_eV": 4.35, "rms_fermi_velocity_1e5_m_per_s": 4.96, "resistivity_times_mean_free_path_1e-16_ohm_m2": 14.5, "lowest_plasma_frequency_eV": 1.86, "highest_plasma_frequency_eV": 5.16, "resistivity_times_mean_free_path_along_best_axis_1e-16_ohm_m2": 10.6, "resistivity_times_mean_free_path_along_worst_axis_1e-16_ohm_m2": 52.2}, "structure": {"cell": {"a": 3.342, "c": 14.329}, "sites": [["Sc", "2g", 0, 0, 0.3296], ["Sc", "2h", "1/3", "2/3", 0.1676], ["Sn", "1a", 0, 0, 0], ["Bi", "1d", "1/3", "2/3", 0.5], ["N", "2i", "2/3", "1/3", 0.2506]], "relaxed_in": "r²SCAN", "starting_structure": "a calculated one from the Open Quantum Materials Database"}, "ground_state": {"method": "r²SCAN", "program": "dft", "energy_above_hull_meV_per_atom": 137, "magnetic_order": "none"}, "notes_on_the_results": {"notes": ["The plasma frequency is 5.16 eV in the ab plane and 1.86 along c, with a root mean square of 4.35. On their own k-mesh, these sums have 0.51 states per eV and atom at the Fermi level.", "The resistivity times λ is 10.6 × 10⁻¹⁶ Ω m² in the ab plane and 52.2 along c, with a harmonic mean of 14.5."]}, "run_times": {"this_property": ["r²SCAN single point with band energies, 2 runs (8 atoms, 432 k-points): 37 s (bands at 72 k-points) and 42 s (bands at 132 k-points) on 4 vCPUs (Intel Xeon).", "r²SCAN single point with band energies, 3 runs (8 atoms, 432 k-points): from 10 s (bands at 320 k-points) to 31 s (bands at 300 k-points) on 16 vCPUs, summing to 63 s.", "BoltzTraP2, band interpolation and Boltzmann transport, 3 runs (8 atoms, 7 bands): from 5 s (132 irreducible k-points) to 7 s (300 irreducible k-points) on 4 vCPUs (AMD EPYC), summing to 19 s.", "Together these used 23 vCPU-minutes."]}}